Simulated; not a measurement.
{"formula": "SnSe", "space_group": "Pnma", "property": "band gap", "method": {"name": "HSE06, without phonons or spin–orbit coupling, but for the values that name the coupling", "program": "dft", "known_error": "In our tests on 150 semiconductors to which it gave 1 to 4 eV, HSE06 missed the measured gap by 0.3 eV on average, and was up to about 1 eV too narrow in ionic ones."}, "notes": ["HSE06's band edges were sought on its k-mesh, at points where the ground state's bands lie at or near their edges, and where its own levels pointed to a narrower gap. So a place that symmetry doesn't fix is usually taken from those bands, and is only rough.", "The change that spin–orbit coupling makes to the gap is from HSE06 made self-consistent with it.", "Coordinates of k are in the reciprocal axes of the conventional cell."], "values": {"band_gap_eV": 1.04, "gap_type": "indirect", "valence_top_at": "near k = (0, 0, 0.33)", "conduction_bottom_at": "near k = (0, 0.33, 0)", "least_direct_gap_eV": 1.3, "least_direct_gap_at": "near k = (0, 0.32, 0)", "band_gap_with_spin_orbit_eV": 1.01, "least_direct_gap_with_spin_orbit_eV": 1.28}, "measured": ["Measured: band gap 0.9 eV (approximate).", "Measured: band gap 0.99 eV (orthorhombic (GeS-type, Pnma), single crystal, 20 K, x-polarised optical absorption).", "Measured: band gap 0.88 eV (polycrystal, 95% dense, UV-Vis-NIR reflectance).", "Measured: smallest direct gap 1.07 eV (orthorhombic (GeS-type, Pnma), single crystal, 20 K, photoreflectance).", "Measured: smallest direct gap 1.06 eV (orthorhombic layered, single crystal, 300 K, spectroscopic ellipsometry)."], "structure": {"cell": {"a": 11.528, "b": 4.121, "c": 4.577}, "sites": [["Sn", "4c", 0.1179, 0.25, 0.1162], ["Se", "4c", 0.3536, 0.25, 0.0145]], "relaxed_in": "r²SCAN+rVV10", "starting_structure": "a calculated one from the Open Quantum Materials Database"}, "ground_state": {"method": "r²SCAN+rVV10", "program": "dft", "energy_above_hull_meV_per_atom": 0, "band_gap_eV": 0.87, "band_gap_with_spin_orbit_eV": 0.84, "magnetic_order": "none"}, "notes_on_the_results": {"notes": ["The remaining notes are on the crystal's structure and ground state.", "The crystal's relaxation began in space group Pmc2_1 with 8 atoms in the primitive cell, and ended within 0.03 Å of the higher symmetry of space group Pnma."]}, "run_times": {"this_property": ["HSE06 single point with band energies, 2 runs (8 atoms): 11 s (18 k-points, bands at 1 k-point) and 41 s (72 k-points, bands at 7 k-points) on 16 vCPUs (AMD EPYC).", "HSE06+SOC single point with band energies (8 atoms, 18 k-points, bands at 1 k-point): 77 s on 16 vCPUs (AMD EPYC).", "Together these used 34 vCPU-minutes."]}}